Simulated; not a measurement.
{"formula": "AgSbSe2", "space_group": "R-3m", "property": "Bader charges", "method": {"name": "r²SCAN, with Bader's analysis of the density", "program": "our DFT code", "known_error": "In our tests on over 100 crystals, our DFT code's and VASP's mean charges of an element differed by 0.01 e in the median, and by about 0.3 e at most, in perchlorates, where our DFT code's match a calculation with all the electrons."}, "notes": ["A Bader charge is not an oxidation state: in a salt it's usually smaller, and in an alloy it also counts how the atoms share the space.", "Our own script averages the atoms' charges, and gives any maximum of the density on a bond between two like atoms of a non-metal or metalloid to those atoms.", "Electrons between the atoms, as in an electride, count as an atom's unless the density has a maximum there.", "The values leave out spin–orbit coupling.", "The remaining notes are on the crystal's structure and ground state.", "r²SCAN puts Cu's and Ag's filled d levels too high, so such a compound's gap is typically 0.6 to 1.1 eV too narrow, and can close."], "caution": "The crystal's structure or ground state is in some doubt; see the notes after the results.", "structure": {"cell": {"a": 4.098, "c": 19.677}, "sites": [["Ag", "3a", 0, 0, 0], ["Sb", "3b", 0, 0, 0.5], ["Se", "6c", 0, 0, 0.2517]], "relaxed_in": "r²SCAN", "starting_structure": "a calculated one from the Materials Project"}, "values": {"mean_charges_e": {"Ag": 0.4, "Sb": 0.99, "Se": -0.69}, "mean_basin_volumes_Å3": {"Ag": 19.6, "Sb": 22.4, "Se": 26.7}}, "ground_state": {"method": "r²SCAN", "program": "our DFT code", "energy_above_hull_meV_per_atom": 31, "magnetic_order": "none"}, "notes_on_the_results": {"notes": ["The remaining notes are on the crystal's structure and ground state.", "The crystal lies 31 meV per atom above another structure of this formula, one built by analogy in space group C2/c."]}, "run_times": {"this_property": ["Our DFT code, r²SCAN single point with Bader charges (4 atoms, 2,560 k-points): 19 s on 4 vCPUs (AMD EPYC)."]}}